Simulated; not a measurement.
{"material": "amorphous Hf₅₁Y₂₈Al₂₁ oxynitride with 47% N", "family": "amorphous high-κ oxides", "design": {"base": "Hf", "second": "Y", "second_percent": 28, "third": "Al", "third_percent": 21, "fourth": null, "fourth_percent": 0, "nitrogen": 47}, "nominal_atomic_percent": {"Al": 8.67, "Hf": 21.07, "N": 27.59, "O": 31.11, "Y": 11.57}, "method": "The learned potential PET-MAD-S 1.6 cooled 6 melts of about 100 atoms (starting temperature 4400 to 4500 K) at 98 to 99 K/ps, with its pressure corrected to DFT's, to 45% of their starting temperature, and then to 300 K in a few ps. r²SCAN+rVV10 then relaxed each glass's atoms and volume at 0 K. Springs kept the hot anions from pairing. So fast a quench leaves more disorder than a real glass has, and the composition may really crystallise or unmix. VASP then calculated the cells in r²SCAN+rVV10 at one k-point, without spin. A cell counts as relaxed if no force is over 0.15 eV/Å. A learned potential proposes how the ions follow a strain or a field, and directions in which it slides are pinned. That can leave one cell's modulus a fifth too high. The moduli are Voigt's averages, an upper bound. Neighbours are counted within 1.32 times the cation's usual distance to its three nearest anions, and their means are over the cations. The mean bond length averages each kind of bond's median. The formation energy is from the elements' crystals and molecules, whose runs had their own cutoff and k-meshes, with no correction. The electrons' responses are plain r²SCAN's. The spectrum is of independent electrons on a finer mesh, with the empty bands raised by HSE06's shift. Tauc's line is fitted where α is 30,000 to 200,000 per cm, and no gap is given where it ends well below the cells' lowest transitions. The index is at 633 nm, from ε∞ in a finite field, with that spectrum's dispersion.", "check_against_measurements": {"summary": "Against measurements on dense films and bulk glasses of oxides and oxynitrides, this method's mean error, and its root-mean-square error in a change, were: density 1% low and 5% (45 cases); Young's modulus 18% low and 21% (29 cases); index 1% high and 3% (34 cases); dielectric constant κ 3% low and 37% (76 cases); Tauc gap 13% low and 23% (31 cases, and 1 with no value). Over amorphous materials of all sorts, they were 1% high and 2% for 50 bond lengths, and 1% high and 13% for 53 coordination numbers. No formation energy or thermal conductivity was compared.", "properties": {"density": {"bar": "met", "least_change_taken_as_resolved": "12%"}, "Young's modulus": {"bar": "missed, with an error in a change of 21% (23% among films), against a bar of 11% and 64% for predicting no change", "least_change_taken_as_resolved": "26%"}, "refractive index": {"bar": "missed, with an error in a change of 4.1% among films, against a bar of 3.5% and 19% for predicting no change", "least_change_taken_as_resolved": "7%"}, "dielectric constant κ": {"bar": "missed, with an error in a change of 37% (45% among films), against a bar of 15% and 90% for predicting no change", "least_change_taken_as_resolved": "57%"}, "Tauc gap": {"bar": "missed, with an error in a change of 23%, against a bar of 9% and 39% for predicting no change", "least_change_taken_as_resolved": "26%"}, "mean bond length": {"bar": "missed, with an error in a change of 2.7% among films, against a bar of 2% and 22% for predicting no change", "least_change_taken_as_resolved": "4%"}, "mean coordination number": {"bar": "missed, with an error in a change of 13% (15% among films), against a bar of 10% and 69% for predicting no change", "least_change_taken_as_resolved": "17%"}}}, "density_g_per_cm3": {"mean": 7.343, "standard_error": 0.076, "cells": 6}, "youngs_modulus_gpa": {"mean": 126.423, "standard_error": 4.636, "cells": 6}, "refractive_index": {"mean": 2.3, "standard_error": 0.021, "cells": 4}, "static_dielectric_constant": {"mean": 21.081, "standard_error": 1.22, "cells": 4}, "tauc_gap_ev": {"mean": 3.466, "standard_error": 0.094, "cells": 4}, "mean_coordination": {"mean": 5.413, "standard_error": 0.045, "cells": 6}, "mean_bond_length_angstrom": {"mean": 2.141, "standard_error": 0.006, "cells": 6}, "formation_energy_ev_per_atom": {"mean": -2.666, "standard_error": 0.002, "cells": 6}, "reuss_lower_bound_on_youngs_modulus_gpa": 103.362, "neighbours": {"Al": {"N": {"number": 2.096, "median_distance_angstrom": 1.872}, "O": {"number": 2.058, "median_distance_angstrom": 1.803}}, "Hf": {"N": {"number": 3.056, "median_distance_angstrom": 2.122}, "O": {"number": 2.54, "median_distance_angstrom": 2.113}}, "N": {"Al": {"number": 0.661, "median_distance_angstrom": 1.872}, "Hf": {"number": 2.333, "median_distance_angstrom": 2.122}, "Y": {"number": 1.127, "median_distance_angstrom": 2.382}}, "O": {"Al": {"number": 0.575, "median_distance_angstrom": 1.803}, "Hf": {"number": 1.72, "median_distance_angstrom": 2.113}, "Y": {"number": 1.237, "median_distance_angstrom": 2.299}}, "Y": {"N": {"number": 2.696, "median_distance_angstrom": 2.382}, "O": {"number": 3.333, "median_distance_angstrom": 2.299}}}, "spectrum": {"note": "Near and below the gap it includes the defect states that so fast a quench leaves.", "photon_energy_ev": [2.5, 3.0, 3.5, 4.0, 4.5, 5.0, 5.5, 6.0, 6.5], "epsilon_2": [0.0, 0.0, 0.016, 0.504, 1.527, 2.846, 4.047, 4.82, 5.298]}, "notes_on_the_results": {"remarks": ["HSE06's highest filled and lowest empty levels at Γ, which may be a defect's, lie 3.16, 3.66, 3.70, 3.43 eV apart in the cells. It puts the six levels on each side of the gap 0.80 eV further apart, on average, than r²SCAN does.", "Tauc's line is fitted to the cells' mean r²SCAN spectrum of independent electrons, raised by that much, where α is 30,000 to 200,000 cm⁻¹. α first reaches 10,000 cm⁻¹ at 3.75 eV and 100,000 cm⁻¹ at 4.35 eV.", "The cells' own indices are 2.340, 2.240, 2.319, 2.301, and those cells' mean density is 7.361 g/cm³."]}, "run_times": ["melt and quench on the learned potential PET-MAD-S 1.6 (with VASP's single points, to correct its pressure), 6 runs (97 to 104 atoms): 4,486 to 7,987 s each on 4 vCPUs (AMD EPYC, Intel Xeon).", "r²SCAN+rVV10 relaxation in VASP, 6 runs (97 to 104 atoms): 503 to 1,116 s each on 16 vCPUs (AMD EPYC, Intel Xeon).", "r²SCAN response to a field in VASP, 4 runs (97 to 104 atoms): 1,962 to 3,185 s each on 16 vCPUs (AMD EPYC).", "r²SCAN+rVV10 force constants in VASP, 4 runs (97 to 104 atoms): 568 to 952 s each on 16 vCPUs (AMD EPYC, Intel Xeon).", "r²SCAN+rVV10 elastic constants in VASP, 6 runs (97 to 104 atoms): 1,015 to 1,840 s each on 16 vCPUs (AMD EPYC).", "HSE06 levels in VASP, 4 runs (97 to 104 atoms): 354 to 418 s each on 16 vCPUs (AMD EPYC, Intel Xeon).", "r²SCAN optical spectrum in VASP, 4 runs (97 to 104 atoms): 708 to 1,013 s each on 16 vCPUs (AMD EPYC, Intel Xeon)."]}